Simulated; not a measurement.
{"formula": "Rb4ScSbCl12", "space_group": "P4/mmm", "property": "Mössbauer parameters", "of": {"nucleus": "121Sb"}, "method": {"name": "r²SCAN+rVV10", "program": "dft", "known_error": "In our tests its isomer shifts missed 16 measured ones by 0.5 mm/s on average, and its quadrupole couplings missed 83 measured ones of various elements, three of them Sb's, by 10% in the median."}, "notes": ["The parameters are for atoms at rest. Velocities are for the γ ray of 37.13 keV. The coupling is eQVzz, for the ground level's tabulated quadrupole moment Q of −543 mb (Stone, IAEA, INDC(NDS)-0833, 2021).", "The isomer shift is against InSb, from the density at the nucleus by a straight line that is fitted to the measured shifts of 16 sites. In our tests that line put InSb itself at +0.47 mm/s, and not at zero. How well it ranks similar crystals hasn't been tested.", "Spin–orbit coupling is left out, which can move the gradients at and beside Sb. In our tests it moved some heavy elements' by next to nothing, and Bi's in Bi₂Se₃ by over half.", "The remaining notes are on the crystal's structure and ground state.", "The gap of a halide in r²SCAN+rVV10 is typically 25 to 35% too narrow, by our tests."], "structure": {"cell": {"a": 7.112, "c": 9.903}, "sites": [["Rb", "4i", 0, 0.5, 0.2247], ["Sc", "1a", 0, 0, 0], ["Sb", "1d", 0.5, 0.5, 0.5], ["Cl", "2g", 0, 0, 0.252], ["Cl", "2h", 0.5, 0.5, 0.259], ["Cl", "4j", 0.2466, 0.2466, 0], ["Cl", "4k", 0.262, 0.262, 0.5]], "relaxed_in": "r²SCAN+rVV10", "starting_structure": "a guess, made by putting other elements into another crystal's structure, and relaxing or resizing it with learned potentials"}, "values": {"sites": {"Sb": {"isomer_shift_mm_per_s": 4.52, "quadrupole_coupling_mm_per_s": 0.48, "Vzz_1e21_V_per_m2": -1.09, "asymmetry": 0, "Vzz_axis": "along c (towards a neighbouring Cl)"}}}, "ground_state": {"method": "r²SCAN+rVV10", "program": "dft", "energy_above_hull_meV_per_atom": 0, "magnetic_order": "none"}, "notes_on_the_results": {"notes": ["By Löwdin's projections, Sb's valence shell holds 1.27 s and 2.20 p electrons, of which the p orbital along the axis of Vzz holds 0.74 electrons, and the two across it 0.73 each on average. These counts move charge from anions to cations, so they compare only between sites with like neighbours, and to about 0.03 electron. In our tests an imbalance of under 0.2 electron followed the gradient poorly. In a few test crystals an s electron was worth about −19 mm/s of shift, and a p electron +1."]}, "run_times": {"this_property": ["r²SCAN+rVV10 single point with electric field gradients (18 atoms, 72 k-points): 48 s on 4 vCPUs (Intel Xeon).", "r²SCAN+rVV10 single point (18 atoms, 72 k-points): 60 s on 4 vCPUs (Intel Xeon).", "Together these used 7.2 vCPU-minutes."]}}